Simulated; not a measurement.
{"formula": "Ca2NiCu", "space_group": "Amm2", "property": "orbital make-up of the electronic states", "method": {"name": "r²SCAN, with Löwdin's projections of the states", "program": "our DFT code", "known_error": "In our tests on 61 crystals, our DFT code and VASP agreed within 0.05 eV on a centre and 1 point on a share nine times in ten, but another choice of orbitals often changes a share by 10 to 60% of itself, and typically moves a centre by 0.1 eV, or by 0.3 for an early metal's d and 0.7 for a metal's p."}, "notes": ["Our DFT code projects the states on free atoms' orbitals, made orthogonal by Löwdin's method, and our own script averages over energy, so counts and shares are approximate.", "A shell's centre is the mean energy of the middle 80% of its filled states, over all its element's atoms, and its marks are the means around their 10% and 90% points. Its count includes its share of the bonds, so a formally empty shell has one too.", "Energies are from the Fermi level, and states are counted down to −12 eV. A shell may have gaps between its marks, so its centre is a mean and needn't be a level. Weight in a distant band can pull a mark far out, and the centre too.", "Densities of states are of both spins, and are converged to about 5%, except beside narrow peaks and in dips. Those at the Fermi level are averaged over about 0.1 eV, so beside a steep edge they take in its tail.", "The empty d shell of Ca is projected on for the shares, and not for the counts.", "The d shell of Ca is wide enough to take in part of the neighbours' states, so its weight at the Fermi level can be too high."], "caution": "Some of these results are doubtful; see the notes after them.", "structure": {"cell": {"a": 4.098, "b": 4.137, "c": 10.613}, "sites": [["Ca", "2a", 0, 0, 0], ["Ca", "2b", 0.5, 0, 0.2831], ["Ni", "2a", 0, 0, 0.6963], ["Cu", "2b", 0.5, 0, 0.5855]], "relaxed_in": "r²SCAN", "starting_structure": "a calculated one from the Alexandria database"}, "values": {"filled_shells": {"Ni 3d": {"electrons_per_atom": 9.1, "centre_eV": -1.27, "lower_mark_eV": -2.3, "upper_mark_eV": -0.8}, "Cu 3d": {"electrons_per_atom": 9.8, "centre_eV": -3.12, "lower_mark_eV": -3.4, "upper_mark_eV": -2.3}}, "states_at_the_fermi_level_per_eV_per_atom": 0.41, "mean_states_per_eV_per_atom_in_ranges_from_the_fermi_level": {"−1.5 to 0 eV": 1.59, "−0.3 to 0 eV": 0.53, "0 to 0.3 eV": 0.41, "0 to 1.5 eV": 0.65}, "shares_at_the_fermi_level_percent": {"Ca 3d": 30, "Ni 3d": 23, "Cu 3d": 4, "the rest": 43}, "states_at_the_fermi_level_per_eV_per_atom_of_its_element": {"Ca 3d": 0.25, "Ni 3d": 0.38, "Cu 3d": 0.065}}, "ground_state": {"method": "r²SCAN", "program": "our DFT code", "energy_above_hull_meV_per_atom": 30, "magnetic_order": "none"}, "notes_on_the_results": {"notes": ["Within 1.5 eV of the Fermi level the density of states, per eV and atom and averaged over about 0.1 eV, is highest (3.45) at −1.05 eV. It stays above half of that from −1.58 to −0.93 eV, which reaches beyond those 1.5 eV. Within 1.5 eV of the Fermi level it is lowest (0.40) at +0.05 eV.", "The rest of the states lies in shells that aren't named, such as most elements' outer s, or in no orbital, as between the atoms. At the Fermi level it is so large that the named shells are a poor description. Most metals' empty p shells aren't projected on, so their neighbours' counts and shares take in part of that weight."]}, "run_times": {"this_property": ["Our DFT code, r²SCAN single point with density of states, 2 runs (4 atoms, 9×9×9 k-mesh, 4,624-point k-mesh for the density of states): 12 to 42 s each on 16 vCPUs.", "Of these, the runs added for the analysis of the shells (methods run: r²SCAN) used 11 vCPU-minutes.", "Of these, the runs added for the analysis of the Fermi level (methods run: r²SCAN) used 3.2 vCPU-minutes.", "A calculation may also rest on runs that weren't added for it."]}}